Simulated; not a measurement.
{"formula": "Cu2HfTeSeS", "space_group": "C2/m", "property": "lattice thermal conductivity", "of": {"temperature_K": 300}, "method": {"name": "the phonons' Boltzmann equation with three-phonon, four-phonon and isotope scattering, and wave-like tunnelling between branches, on forces from r²SCAN", "program": "The DFT code, phono3py 4.13 and FourPhonon 1.3, with our own scripts for the force constants", "known_error": "In our test of r²SCAN near 300 K on 44 crystals that are bonded in three dimensions, it lay typically 13% above single crystals' measured values and 50% above polycrystals', and one in ten was off by a factor of 2."}, "notes": ["Se and S are ordered here on sites with like surroundings, over which a real sample may mix them at random. The conductivity is the ordered model's. Scattering by disorder is left out, so the disordered alloy's may be several times lower, above all where it mixes unlike masses.", "The conductivity is a mean over directions, for the perfect lattice as it is at 0 K, whether or not that survives to this temperature.", "The force constants were fitted to the forces in 118 randomly displaced supercells, with Born charges found by perturbation theory with r²SCAN.", "The strongest bonds set the cubic forces' share, which says little of a loosely held atom.", "The carriers' medians are weighted by the heat that each mode carries, and that of the free path needn't be the product of the other two. These medians follow whichever modes still carry the heat, so more scattering can raise them.", "The carriers' speed along a direction is only its part that way, and the figures that name no direction are of the mean.", "Branches are counted from the lowest at each wavevector.", "The phonons' mesh has 810 wavevectors, and a listed mode's share of the heat is that of all its equivalent wavevectors together. The modes nearest Γ also stand for the longer waves that the mesh misses, so their shares, and those of the lowest frequencies, depend on the mesh.", "Tunnelling between branches is in the conductivity, and is left out of the shares of the heat and of the medians.", "An element's sites are numbered in the order in which the structure lists them.", "Wavevectors q are in the reciprocal axes of the conventional cell.", "The values leave out spin–orbit coupling.", "The remaining notes are on the crystal's structure and ground state.", "r²SCAN puts Cu's and Ag's filled d levels too high, so such a compound's gap is typically 0.6 to 1.1 eV too narrow, and can close."], "structure": {"cell": {"a": 19.319, "b": 3.925, "c": 7.222, "beta": 99.31}, "sites": [["Cu", "4i", 0.0424, 0, 0.163], ["Cu", "4i", 0.2896, 0, 0.5751], ["Hf", "4i", 0.3616, 0, 0.9511], ["Te", "4i", 0.2512, 0, 0.2176], ["Se", "4i", 0.4174, 0, 0.6542], ["S", "4i", 0.0811, 0, 0.8711]], "relaxed_in": "r²SCAN", "starting_structure": "a calculated one from the Open Quantum Materials Database"}, "values": {"conductivity_W_per_m_K": 2.7, "conductivity_by_axis_W_per_m_K": {"a": 2.2, "b": 4.5, "c": 1.3}, "principal_conductivities_W_per_m_K": [1.2, 2.5, 4.5], "isotopically_pure_conductivity_W_per_m_K": 2.7, "conductivity_in_100_nm_grains_W_per_m_K": 1.6, "conductivity_by_axis_within_one_100_nm_grain_W_per_m_K": {"a": 1.1, "b": 2.9, "c": 0.79}, "frequency_below_which_heat_is_carried_in_100_nm_grains_cm-1": {"50%": 39, "90%": 91}, "percent_of_heat_by_the_lowest_three_branches_in_100_nm_grains": 71, "lattice_thermal_diffusivity_mm2_per_s": 1.6, "isochoric_heat_capacity_MJ_per_m3_K": 1.74, "heat_carriers": {"median_free_path_nm": 59, "median_speed_km_per_s": 1.8, "median_lifetime_ps": 27, "percent_of_heat_capacity_that_carries_half_the_heat": 0.56}, "heat_carriers_along_the_best_direction": {"median_speed_km_per_s": 1.5, "median_lifetime_ps": 21, "percent_of_heat_capacity_that_carries_half_the_heat": 0.61}, "heat_carriers_along_the_worst_direction": {"median_speed_km_per_s": 1.0, "median_lifetime_ps": 37, "percent_of_heat_capacity_that_carries_half_the_heat": 0.23}, "frequency_below_which_heat_is_carried_cm-1": {"50%": 30, "90%": 71}, "percent_of_heat_by_frequency_cm-1": {"0 to 20": 20, "20 to 30": 32, "30 to 40": 16, "40 to 50": 12, "50 to 60": 7, "60 to 70": 3, "70 to 80": 2, "80 to 90": 2, "90 to 100": 2, "over 100": 4}, "percent_of_heat_by_branch": {"1": 22, "2": 29, "3": 31, "4": 5, "5": 2, "6": 2, "7 to 36": 9}, "modes_that_carry_the_most_heat": [{"branch": 3, "at": "q = (0, 1/15, 0)", "equivalent_wavevectors": 2, "frequency_cm-1": 23, "speed_km_per_s": 4.0, "lifetime_ps": 110, "percent_of_heat": 4.8}, {"branch": 3, "at": "q = (1/3, 0, 0)", "equivalent_wavevectors": 2, "frequency_cm-1": 23, "speed_km_per_s": 3.9, "lifetime_ps": 86, "percent_of_heat": 3.7}, {"branch": 3, "at": "q = (1/3, 1/15, 0)", "equivalent_wavevectors": 4, "frequency_cm-1": 30, "speed_km_per_s": 3.5, "lifetime_ps": 56, "percent_of_heat": 3.2}, {"branch": 2, "at": "q = (1/3, 1/15, 0)", "equivalent_wavevectors": 4, "frequency_cm-1": 18, "speed_km_per_s": 2.2, "lifetime_ps": 120, "percent_of_heat": 2.7}, {"branch": 3, "at": "q = (0, 1/15, 1/9)", "equivalent_wavevectors": 4, "frequency_cm-1": 27, "speed_km_per_s": 3.6, "lifetime_ps": 45, "percent_of_heat": 2.6}, {"branch": 3, "at": "q = (1/3, 1/15, −1/9)", "equivalent_wavevectors": 4, "frequency_cm-1": 29, "speed_km_per_s": 3.3, "lifetime_ps": 52, "percent_of_heat": 2.5}, {"branch": 3, "at": "q = (0, 0, 1/9)", "equivalent_wavevectors": 2, "frequency_cm-1": 16, "speed_km_per_s": 3.1, "lifetime_ps": 82, "percent_of_heat": 2.0}, {"branch": 2, "at": "q = (0, 1/15, 1/9)", "equivalent_wavevectors": 4, "frequency_cm-1": 15, "speed_km_per_s": 1.9, "lifetime_ps": 88, "percent_of_heat": 1.5}], "heat_capacity_weighted_anharmonic_linewidth_percent_of_frequency": 3.6, "cubic_forces_at_classical_thermal_displacements_percent_of_harmonic": 21, "four_phonon_percent_of_heat_carrying_phonons_scattering": 9, "tunnelling_percent_of_conductivity": 4}, "ground_state": {"method": "r²SCAN", "program": "dft", "energy_above_hull_meV_per_atom": 60, "magnetic_order": "none"}, "notes_on_the_results": {"notes": ["The direction of the lowest principal value lies 19° from c.", "The conductivity would be 10% higher without four-phonon scattering, and 1% lower in the relaxation-time approximation.", "Our own correction for the longest sound waves, which phono3py's mesh samples poorly, gives 14% of the conductivity.", "The grains' walls are taken to scatter every phonon. The conductivity in grains includes 0.10 W/(m K) of tunnelling, which was calculated again with the walls' scattering added to the modes' widths. The values by axis within one grain include tunnelling.", "Tunnelling isn't calculated again for the mean values without four-phonon scattering and with one isotope of each element, but is held at 0.10 W/(m K).", "By the fitted force constants, the lowest optical mode at Γ is 43 cm⁻¹, moving the atoms mostly along b, with 42% of its kinetic energy on Hf, 25% on Cu (24% on Cu1) and 24% on Se; and the lowest mode of the waves that double the cell, at the zone-boundary point q = (1, 0, 0), is 22 cm⁻¹, moving the atoms mostly along c, with 32% of its kinetic energy on Te, 31% on Hf, 23% on Cu (19% on Cu2) and 12% on Se. Under 40 cm⁻¹ the fit can be off by tens of cm⁻¹, and can hide a weak instability. A mode can be low because its atoms are heavy, so these shares needn't show which atom is held most loosely.", "A separate calculation of its harmonic spectrum, by frozen waves, found no imaginary mode at its own wavevectors."]}, "run_times": {"this_property": ["Drawing of randomly displaced supercells: 2 s on 4 vCPUs (AMD EPYC).", "r²SCAN single point, 104 runs: from 8 s (36 atoms, 10 k-points) to 1.7 min (60 atoms, 10 k-points) on 16 vCPUs, summing to 41 min.", "r²SCAN single point, 18 runs: from 24 s to 40 s (both of those: 36 atoms, 2×2×2 k-mesh) on 4 vCPUs, summing to 11 min.", "r²SCAN DFPT permittivity and Born charges with their ground state (12 atoms, 150 k-points, further k-points of its own for the field's response): 88 s on 16 vCPUs (AMD EPYC).", "phono3py and FourPhonon, phonon Boltzmann transport with three-phonon scattering and randomly sampled four-phonon processes, after a fit of force constants to given forces (12 atoms, 810 three-phonon q-points): 6.8 min on 16 vCPUs (Intel Xeon).", "Together these used 14 vCPU-hours."]}}